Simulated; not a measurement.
{"formula": "BaNb2O4", "space_group": "Pbcm", "property": "point defect", "of": {"defect": "F on O's site", "site": ["O", "4d", 0.4882, 0.8451, 0.25]}, "method": {"name": "r²SCAN supercell at one k-point, searched from several starting structures in PBEsol, relaxed in VASP, given its energies by single points in our DFT code, corrected for its size, and set against HSE06's band edges", "program": "VASP 6.6.1 for the supercells' structures, with our DFT code for their energies, our DFT code for the band edges and the permittivity, and pydefect 0.10.1 for the correction", "known_error": "Twenty donors' levels were 0.15 eV from measured ones on average, but the seven deeper than 0.1 eV were 0.4 off and the worst 1.4; formation energies were 0.5 eV off for Schottky and Frenkel pairs, nearly all in halides, and a like calculation of neutral oxygen vacancies was 0.8 eV off. All those tests but the oxygen vacancies' had VASP's energies for the supercells, and not our DFT code's. The cells weren't relaxed again in our DFT code, which would usually change the energies only slightly."}, "notes": ["F₂ and O₂ are taken as no richer than at 1000 K and 1 bar, and all else is at 0 K."], "caution": "Some of these results are doubtful; see the notes after them.", "values": {"host_band_gap_eV": 1.46, "stable_charges": [1, -1], "transition_levels": [{"charges": "+1/-1", "above_valence_band_eV": 0.32, "below_conduction_band_eV": 1.14}], "formation_energy_with_fermi_level_at_valence_band_top_eV": {"+1": 1.46, "-1": 2.09}, "formation_energy_with_fermi_level_in_mid_gap_eV": 1.36, "growth_for_these_energies": {"favours_the_defect": "most", "chemical_potentials_from_elements_at_0_K_eV": {"F": -4.92, "O": -4.12}, "in_equilibrium_with": ["the phases into which the crystal would decompose, in its place", "solid Ba₂Nb₅O₉ from the Materials Project", "solid BaNbO₃ from the Materials Project", "solid BaF₂ from the Materials Project"]}}, "structure": {"cell": {"a": 5.12, "b": 13.248, "c": 5.907}, "sites": [["Ba", "4d", 0.2085, 0.0038, 0.25], ["Nb", "4c", 0.3481, 0.25, 0], ["Nb", "4d", 0.1533, 0.748, 0.25], ["O", "4d", 0.4815, 0.6519, 0.25], ["O", "4d", 0.4882, 0.8451, 0.25], ["O", "8e", 0.0127, 0.1513, 0.5045]], "relaxed_in": "r²SCAN", "starting_structure": "a guess, made by putting other elements into another crystal's structure, and relaxing or resizing it with learned potentials"}, "ground_state": {"method": "r²SCAN", "program": "our DFT code", "energy_above_hull_meV_per_atom": 44, "magnetic_order": "none"}, "notes_on_the_results": {"notes": ["Charges from +1 to −1 were calculated, in a supercell of 112 atoms whose images lie 11.8 Å apart. There, at one mean-value k-point, away from Γ, VASP relaxed 14 defect structures with PBEsol, and then, with r²SCAN, the best at each charge that the defect held. A relaxation stops, often at its first step in the second functional, once it is predicted to gain under 4 meV more in the first or 8 meV in the second, and that gain is counted. One that runs out of steps may have up to 50 meV left. The size correction (after Kumagai and Oba) uses a static permittivity of 10.6 to 15.6 by axis. Of three sites it is on the one that is lowest at a charge of +1, by 0.03 and 0.19 eV in PBEsol. Its other charges were started only there, and on another site its levels may differ.", "Aligned by the mean electrostatic potential, HSE06's valence-band top lies 0.26 eV below r²SCAN's, and its conduction-band bottom 0.31 eV above r²SCAN's, whose gap is 0.89 eV with the supercell's settings. Unless it is said below, a deep level stays put while those edges move, so its depth changes by that edge's shift.", "The formation energies and levels are from single points in our DFT code with r²SCAN, at the same k-point, on the structures that VASP relaxed: the perfect cell's and the defect's at charges of +1 and −1. The elements' energies are our DFT code's too, as the chemical potentials are. The structures, the spins and the orbitals that decide which states count are VASP's. So are r²SCAN's own gap and band edges above.", "The level (+1/−1) takes more than one electron at once (negative U), and there the charge 0 lies 0.28 eV higher by a hydrogen-like estimate.", "At a charge of +1, it has 3 Nb at 2.23 to 2.29 Å, 1 Ba at 2.59 Å and 1 O at 2.68 Å, where O had 3 Nb at 2.11 to 2.14 Å, 1 Ba at 2.54 Å and 1 O at 2.56 Å. At a charge of −1, it has 4 Ba at 2.47 to 2.86 Å and 3 O at 2.55 to 2.74 Å, where O had 3 Nb at 2.11 to 2.14 Å, 1 Ba at 2.54 Å and 2 O at 2.56 to 2.94 Å (of which 3 Nb are now 3.49 to 4.33 Å away and 1 O is now 4.68 Å away), and lies 2.2 Å off the site.", "These energies put the crystal 44 meV per atom above its competing phases of other formulas, so it is taken as level with them, which narrows the chemical potentials' range or fixes them.", "At a charge of −1 it has moved so far that it is really an interstitial beside a vacancy. Only the nearest neighbours are listed, so longer bonds may be left out.", "The remaining notes are on the crystal's structure and ground state.", "At its size, the gap in r²SCAN is typically 20 to 40% too narrow, by our tests, and can be under half the real one."]}, "run_times": {"this_property": ["Our DFT code, r²SCAN single point (28 atoms, 24 k-points): 14 s on 4 vCPUs (Intel Xeon).", "Our DFT code, HSE06 single point with band energies (28 atoms, 36 k-points, bands at 1 k-point): 2.5 min on 32 vCPUs (Intel Xeon).", "Our DFT code, HSE06 single point (28 atoms, 36 k-points): 2.1 min on 32 vCPUs (Intel Xeon).", "Our DFT code, r²SCAN single point with band energies (28 atoms, 64 k-points, bands at 4 k-points): 37 s on 4 vCPUs (Intel Xeon).", "Our DFT code, r²SCAN DFPT Γ-point phonons, permittivity and Born charges with their ground state (28 atoms, 60 k-points, further k-points of its own for the field's response): 2.8 min on 16 vCPUs (AMD EPYC).", "pydefect, finite-size charge corrections, 14 runs: 2 to 3 s each on 4 vCPUs, summing to 40 s.", "Our DFT code, r²SCAN single point, 3 runs (112 atoms, 1 k-point): from 38 s to 41 s (charged cell) on 4 vCPUs (Intel Xeon), summing to 2.0 min.", "Its runs, timed or not, include those on the perfect crystal, and any on an element, but not those behind its hull of competing phases."]}}